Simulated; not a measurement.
{"formula": "CaGa2S4", "space_group": "Cccm", "property": "relaxed structure and formation energy", "method": {"name": "r²SCAN", "program": "dft", "known_error": "On compounds other than oxides and halides in our tests, it missed measured formation enthalpies by 0.06 eV per atom and volumes by 1.6% on average. Its competing phases and elements may have used one too. Put on one zero, their energies agreed within 0.13 meV per atom in nine of ten, but about one magnetic run in fifty ended in another state."}, "notes": ["A learned potential took the relaxation's first steps, and DFT finished it. No distortion of lower symmetry was looked for, except any that an order of spins or orbitals brings, so the crystal may be unstable against one.", "The hull is built from a list of measured and predicted phases of these elements, in the same method. Most of those were relaxed by a learned potential and then loosely by DFT, which in a few left the potential's cell as it was.", "A label such as S1 counts that element's sites, in the structure's order.", "The formation energy is relative to fcc Ca, α-Ga and orthorhombic S₈.", "A real form can lie above another if it is made at high pressure or temperature. DFT can also misrank two forms, as r²SCAN puts rutile above anatase, and hcp Co above bcc.", "The gap in r²SCAN is typically 20 to 30% too narrow, by our tests."], "values": {"formation_energy_eV_per_atom": -1.301, "energy_above_hull_meV_per_atom": 18, "cohesive_energy_eV_per_atom": 4.1, "band_gap_eV": 3.06, "gap_is_direct": false, "least_direct_gap_eV": 3.17, "density_g_per_cm3": 3.29, "volume_Å3_per_atom": 22.18, "magnetic_order": "none", "dimensions_of_bonding": 3, "is_polar": false, "nearest_neighbours_Å": {"Ga–S": 2.26, "Ca–S": 3.0}, "neighbours": {"Ca": "8 S (4 at 3.00 and 4 at 3.06 Å)", "Ga": "4 S (1 at 2.26, 2 at 2.29 and 1 at 2.33 Å) [GaS₄ tetrahedron, angles 97 to 122°]", "S1": "2 Ga at 2.29 Å (82° apart) and 2 Ca at 3.06 Å", "S2": "2 Ga at 2.26 and 2.33 Å (83° apart) and 2 Ca at 3.00 Å"}, "shortest_distances_of_other_pairs_Å": {"Ga–Ga": 3.0, "Ca–Ga": 3.71}, "lowest_mixture_of_other_formulas": [{"formula": "Ga2S3", "space_group": "Cc", "share_of_atoms": 0.714, "formation_energy_eV_per_atom": -0.813, "structure_is_from": "the Materials Project"}, {"formula": "CaS", "space_group": "Fm-3m", "share_of_atoms": 0.286, "formation_energy_eV_per_atom": -2.461, "structure_is_from": "the Materials Project"}], "energy_above_that_mixture_meV_per_atom": -17}, "measured": ["Measured on CaGa2S4 (orthorhombic, Fddd): band gap 4.2 eV.", "Measured on CaGa2S4 (P21/c): volume 22.55 Å³/atom (270 K, diffraction)."], "structure": {"cell": {"a": 6.01, "b": 10.151, "c": 10.178}, "sites": [["Ca", "4a", 0, 0, 0.25], ["Ga", "8l", 0.0015, 0.2661, 0], ["S", "8k", 0.25, 0.25, 0.1697], ["S", "8l", 0.227, 0.9187, 0]], "relaxed_in": "r²SCAN", "before_relaxation": {"source": "a calculated one from the Materials Project", "space_group": "Cccm", "cell": {"a": 6.009, "b": 10.154, "c": 10.196}, "sites": [["Ca", "4a", 0, 0, 0.25], ["Ga", "8l", 0.0016, 0.266, 0], ["S", "8k", 0.25, 0.25, 0.1696], ["S", "8l", 0.2272, 0.9187, 0]]}}, "notes_on_the_results": {"notes": ["Through its 8 S, Ca shares edges with 2 Ca and 4 Ga, and corners with 4 Ca and 8 Ga. Through its 4 S, Ga shares edges with 2 Ca and 2 Ga, and corners with 4 Ca.", "The crystal lies 18 meV per atom above another structure of this formula, one from the Materials Project in space group Fddd. That structure has a formation energy of −1.319 eV per atom and 22.1 Å³ per atom, and is listed with 56 atoms in its primitive cell. On its own mesh of k-points, that structure's gap is 3.2 eV in r²SCAN. The Materials Project or the COD lists a sample in that space group.", "The relaxed crystal is itself among the listed phases, one from the Materials Project, and the Materials Project or the COD lists a sample in its space group.", "No moments survive from a start with parallel spins.", "The band gap is indirect, from the zone-boundary point k = (0, 0, 0.5) to the zone-boundary point k = (0, 1, 0). The least direct gap lies at the zone-boundary point k = (0, 1, 0). Here k is in the reciprocal axes of the conventional cell."]}, "run_times": {"relaxation_and_ground_state": ["r²SCAN single point, 2 runs (14 atoms): 14 s (120 k-points) and 15 s (32 k-points, spin-polarised) on 4 vCPUs (AMD EPYC).", "r²SCAN relaxation (14 atoms, 32 k-points, 4 steps): 15 s on 4 vCPUs (AMD EPYC).", "r²SCAN single point with band energies (14 atoms, 32 k-points, bands at 56 k-points): 9 s on 16 vCPUs (AMD EPYC).", "r²SCAN single point with band energies (14 atoms, 32 k-points, bands at 22 k-points): 12 s on 4 vCPUs (AMD EPYC).", "Together these used 6.1 vCPU-minutes."]}}